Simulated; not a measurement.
{"formula": "Y2Mo2Si2C", "space_group": "C2/m", "property": "electric field gradients and quadrupole couplings", "method": {"name": "r²SCAN", "program": "dft", "known_error": "In our tests on 74 crystals, 83 quadrupole couplings of various elements lay typically 10% from the measured ones, and within 25% four times in five, though small ones can be far off."}, "notes": ["The gradients are for atoms at rest. Vzz is the tensor's principal value of largest size. A coupling is the size of eQVzz/h, for the isotope's tabulated quadrupole moment Q (Stone, IAEA, INDC(NDS)-0833, 2021)."], "caution": "Some of these results are doubtful; see the notes after them.", "structure": {"cell": {"a": 11.093, "b": 3.818, "c": 7.146, "beta": 125.68}, "sites": [["Y", "4i", 0.4252, 0, 0.7044], ["Mo", "4i", 0.206, 0, 0.0833], ["Si", "4i", 0.132, 0, 0.6653], ["C", "2a", 0, 0, 0]], "relaxed_in": "r²SCAN", "starting_structure": "a calculated one, made by putting other elements into a structure from the Materials Project or the Crystallography Open Database and relaxing it with the learned potential PET-OMat"}, "values": {"sites": {"Y": {"Vzz_1e21_V_per_m2": 2.09, "asymmetry": 0.17}, "Mo": {"Vzz_1e21_V_per_m2": -9.77, "asymmetry": 0.63, "Vzz_axis": "towards a neighbouring C", "isotope": "95Mo", "quadrupole_coupling_size_MHz": 5.2, "highest_NQR_line_MHz": 1.46}, "Si": {"Vzz_1e21_V_per_m2": 2.37, "asymmetry": 0.47}, "C": {"Vzz_1e21_V_per_m2": -3.08, "asymmetry": 0.55}}}, "ground_state": {"method": "r²SCAN", "program": "dft", "energy_above_hull_meV_per_atom": 0, "magnetic_order": "none"}, "notes_on_the_results": {"notes": ["By Löwdin's projections, Mo's d orbitals hold 5.30 electrons, and dxy + dx²−y² − (dxz + dyz)/2 − dz² is +0.12, with z along the axis of Vzz. These counts move charge from anions to cations, so they compare only between sites with like neighbours, and to about 0.03 electron. A positive imbalance makes Vzz more positive, but uneven p orbitals, which aren't counted, often outweigh it.", "At Y, Si and C, a coarser mesh of k-points may change the gradient by up to a quarter, or by 0.04 × 10²¹ V/m² where it is small."]}, "run_times": {"this_property": ["r²SCAN single point with electric field gradients, 2 runs (7 atoms): 13 s (1,701 k-points) and 20 s (3,456 k-points) on 16 vCPUs (AMD EPYC).", "r²SCAN single point (7 atoms, 756 k-points): 9 s on 16 vCPUs (AMD EPYC).", "Together these used 11 vCPU-minutes."]}}